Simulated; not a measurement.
{"formula": "HoPd2Si2", "space_group": "I4/mmm", "property": "optical response and colour of a metal", "method": {"name": "r²SCAN", "program": "our DFT code", "known_error": "In our tests on 21 metals, its reflectance near 633 nm missed the measured one by 4 percentage points in the median, but by 19 to 28 in copper, TiN and AuAl₂, and in an earlier test by 38 in VN."}, "notes": ["The spectrum is that of independent particles, without local fields or spin–orbit coupling. The free electrons' damping isn't calculated, but taken as 0.1 eV. The transitions between bands are smeared by 0.1 eV, and their lifetimes, which would smooth peaks and dips, are left out.", "A reflectance is a flat surface's at normal incidence, and the colour is that of its mirror reflection in daylight. They and ε are means over polarisations. The film is free-standing and has that mean ε, and the sunlight is AM1.5G. The sphere is far smaller than the wavelength, and a value for a range is a mean over photon energy.", "The 4f electrons of Ho are held in the core, so every transition from or to them is missing.", "The lowest plasmon is taken as the first energy at which ε₁ rises through zero with an ε₂ under 2, or under 5 if that zero is sharp. The strongest peak of energy loss can lie far higher. Over 8 eV ε₁ often grazes zero, so the plasmon can be many eV wide, and another zero could have counted. Its energy hasn't been tested against measurement.", "The remaining notes are on the crystal's structure and ground state.", "Ho is calculated as trivalent, with its 4f electrons held in the core, so their moment and levels are left out. Its PAW file is pslibrary's, regenerated with an added f projector that was set by agreement with VASP."], "structure": {"cell": {"a": 4.118, "c": 9.902}, "sites": [["Ho", "2a", 0, 0, 0], ["Pd", "4d", 0, 0.5, 0.25], ["Si", "4e", 0, 0, 0.3835]], "relaxed_in": "r²SCAN", "starting_structure": "a calculated one from the Materials Project"}, "values": {"unscreened_plasma_energy_of_free_electrons_eV": 5.6, "least_unscreened_plasma_energy_over_polarisations_eV": 4.78, "polarisation_of_plasmon_and_onset": "along c", "lowest_plasmon_eV": 16.31, "interband_onset_eV": null, "reflectance_percent": {"450 nm": 42, "550 nm": 52, "633 nm": 59, "650 nm": 59}, "permittivity_at_633_nm": {"ε1": -5.6, "ε2": 12}, "interband_ε2": {"0.5 eV": 34, "0.75 eV": 35, "1 eV": 31, "1.25 eV": 20, "1.5 eV": 14, "2 eV": 11, "3 eV": 7.5, "5 eV": 7.1}, "plasmonic_quality_−ε1/ε2_at_633_nm": 0.46, "colour_CIELAB": {"L*": 78, "a*": 3, "b*": 11, "C*": 12}, "sunlight_absorbed_by_an_opaque_piece_percent": 39, "daylight_through_a_10_nm_film_percent": 42, "width_of_hyperbolic_range_eV": 0.0, "absorption_of_a_small_sphere_in_water_um2_per_um3": {"400 to 700 nm": 27, "700 to 1350 nm": 5.8}, "mean_interband_ε2_from_800_to_2500_nm": 27}, "ground_state": {"method": "r²SCAN", "program": "our DFT code", "energy_above_hull_meV_per_atom": 0, "magnetic_order_without_4f_moments": "none"}, "notes_on_the_results": {"notes": ["The free electrons' plasma energy is 5.60 eV (4.8 across c and 7.0 along c). The plasmon is given for light polarised along c, where the crystal conducts best. That polarisation's ε₁ first rises through zero at 3.01 eV, but with an ε₂ of 4.1 that is too damped to count as a plasmon. With such a loss a zero counts only if its width is under a fifth of its energy, and this one's width is 1.11 eV. The lowest zero that is sharp, or has little loss, is the plasmon at 16.31 eV.", "For light polarised along c, the ε₂ of the transitions between bands is already over 1 at 0.3 eV, the lowest energy that is looked at, so no onset is given. A clear window, in which it stays under 1 just above the plasmon, is looked for only where the plasmon lies under 5 eV.", "At 633 nm, by axis, ε is −2.8 + 14i across c and −11 + 8.4i along c. Depending on the polarisation, it reflects 52% across c and 73% along c, a contrast of 20 points by the unrounded values.", "Between 0.5 and 5 eV, a small sphere of it in water absorbs with its most prominent peak at 2.76 eV, where its cross-section for each volume is 38 μm² per μm³ and ε is −2.2 + 4.0i for the polarisation that absorbs most. By 5 eV that cross-section has risen further, to 53. The sphere's plasmon needs ε₁ near −3.5 and a small ε₂.", "From 7.22 eV to 8 eV, the highest that is looked at, ε₁ is negative for one polarisation and positive for another, and that is the widest of several such stretches. But to count as hyperbolic it has to be larger in size than ε₂ in both, and no such range is 0.05 eV wide. Within that stretch it comes nearest at 7.96 eV, where ε is 0.59 + 5.5i across c and −1.4 + 5.7i along c."]}, "run_times": {"this_property": ["Our DFT code, r²SCAN single point with independent-particle optics (5 atoms, 864 k-points, 41 empty bands): 3.1 min on 4 vCPUs (AMD EPYC)."]}}